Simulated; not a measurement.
{"formula": "RbLiPdCl6", "space_group": "P312", "property": "refractive index and optical absorption", "method": {"name": "r²SCAN+rVV10 by independent particles, moved to HSE06's gap, without excitons, local fields, phonons or spin–orbit coupling", "program": "dft", "known_error": "In our tests on 54 crystals with direct gaps over 1.2 eV, it missed the refractive index measured below the gap by 3% on average, while Abbe numbers were about a quarter too high, and absorption near the edge was often only half the measured."}, "notes": ["If this gap lies between the filled and the empty d levels of Pd, excitations within that shell can absorb light far below it.", "The onsets share the error of HSE06's gap. We have no test on such crystals, and in our tests on nine compounds of Pd, Pt or Ir without moments, none an oxide, fluoride or chloride, HSE06 missed the measured gap by 0.3 eV on average, either way.", "Coordinates of k are in the reciprocal axes of the conventional cell.", "The remaining notes are on the crystal's structure and ground state.", "In our tests on compounds of Rh, Ir, Pd, Pt or Au with oxygen or a halogen, the gap in r²SCAN+rVV10 was typically 30 to 50% narrower than HSE06's, which may itself be too wide."], "structure": {"cell": {"a": 6.26, "c": 7.285}, "sites": [["Rb", "1a", 0, 0, 0], ["Li", "1d", "1/3", "2/3", 0.5], ["Pd", "1f", "2/3", "1/3", 0.5], ["Cl", "6l", 0.3731, 0.0215, 0.6851]], "relaxed_in": "r²SCAN+rVV10", "starting_structure": "a calculated one from the Alexandria database"}, "values": {"refractive_index_at_long_wavelengths": 1.96, "electronic_permittivity": 3.84, "refractive_index_at_589_nm": 2.13, "refractive_index_at_589_nm_by_polarisation": {"across c": 2.16, "along c": 2.06}, "birefringence_at_long_wavelengths": 0.06, "birefringence_at_589_nm": 0.103, "abbe_number": 5.5, "onset_of_direct_absorption_at_1_per_μm_eV": 2.86, "onset_above_band_gap_eV": 0.04, "onset_of_direct_absorption_at_10_per_μm_eV": 2.96, "direct_absorption_at_589_nm_per_μm": 0, "efficiency_of_an_ideal_solar_cell_0.5_μm_thick_by_direct_absorption_percent": 6.2}, "ground_state": {"method": "r²SCAN+rVV10", "program": "dft", "energy_above_hull_meV_per_atom": 77, "magnetic_order": "none"}, "notes_on_the_results": {"notes": ["Every transition is moved up by 1.03 eV, which makes the least direct gap 2.84 eV, as in HSE06. That is also its band gap, to within 0.02 eV.", "The transition across r²SCAN+rVV10's least direct gap, at a point near k = (0.67, −0.33, 0.08), is weak: its Kane energy 2|p|²/m is 0.02 eV, as a mean over polarisations (0.00 across c and 0.05 along c). The first transition at that point whose mean Kane energy is 1 eV or more lies 2.29 eV higher.", "The polarisations' onsets lie close together: their spread, from where one reaches 1 per μm to where all do, is 0.03 eV.", "Up to 10 eV, the mean ε₂, smoothed by 0.1 eV, has 6 peaks, of which the lowest in energy and the most prominent are 4.5 at 3.1 eV, 6.5 at 3.9 eV, 0.97 at 4.5 eV and 11 at 5.3 eV.", "Sunlight (AM1.5G) offers 2.9 mA/cm² above the band gap of 2.82 eV, of which a film 500 nm thick on a mirror, with no reflection at its front, absorbs 2.7. With only the radiative loss of a perfect absorber with that gap, a film's efficiency would be 6.2%."]}, "run_times": {"this_property": ["HSE06 single point with band energies (9 atoms, 4×4×4 k-mesh, bands at 4 k-points): 42 s on 16 vCPUs (Intel Xeon).", "r²SCAN+rVV10 single point with independent-particle optics (9 atoms, 81 k-points, 86 bands, k·p interpolation between the k-points): 48 s on 4 vCPUs (Intel Xeon).", "r²SCAN+rVV10 single point with independent-particle optics (9 atoms, 81 k-points, 1 k-point for the optics, 22 empty bands): 31 s on 4 vCPUs (Intel Xeon).", "Together these used 16 vCPU-minutes."]}}